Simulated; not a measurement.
{"formula": "Ag2VO2(AsO4)", "space_group": "P-1", "property": "point defect", "of": {"defect": "Sr on Ag's site", "site": ["Ag", "2i", 0.3136, 0.5956, 0.6514]}, "method": {"name": "r²SCAN supercell at one k-point, searched from several starting structures in PBEsol, corrected for its size, and set against HSE06's band edges", "program": "VASP 6.6.1, with our DFT code for the band edges and the permittivity, and pydefect 0.10.1 for the correction"}, "notes": ["Charges from +1 to −1 were calculated, in a supercell of 100 atoms whose images lie 9.8 Å apart. There, at one mean-value k-point, away from Γ, VASP relaxed eleven defect structures with PBEsol, and then, with r²SCAN, the best at each charge that the defect held. A relaxation stops, often at its first step in the second functional, once it is predicted to gain under 4 meV more in the first or 8 meV in the second, and that gain is counted. One that runs out of steps may have up to 50 meV left. The size correction (after Kumagai and Oba) uses a static permittivity of 9 to 27 by axis. Of two sites it is on the one that is lowest at a charge of +1, by 0.06 eV in PBEsol. Its other charges were started only there, and on another site its levels may differ.", "Only the nearest neighbours are listed, so longer bonds may be left out. In such a compound of V, HSE06's gap may be too wide as well as too narrow, and the levels' depths err with it. The edges' error also passes into the formation energies of charged states, and of those with a shallow or localised carrier.", "The remaining notes are on the crystal's structure and ground state.", "r²SCAN puts Cu's and Ag's filled d levels too high, so such a compound's gap is typically 0.8 to 1.5 eV too narrow, and can close."], "caution": "Some of these results are doubtful; see the notes after them.", "structure": {"cell": {"a": 6.424, "b": 6.376, "c": 7.098, "alpha": 92.69, "beta": 115.85, "gamma": 89.47}, "sites": [["Ag", "2i", 0.1098, 0.3851, 0.2106], ["Ag", "2i", 0.3136, 0.5956, 0.6514], ["V", "2i", 0.1196, 0.08, 0.7296], ["As", "2i", 0.3461, 0.8504, 0.1906], ["O", "2i", 0.0022, 0.7952, 0.4999], ["O", "2i", 0.1653, 0.9966, 0.2579], ["O", "2i", 0.2103, 0.2685, 0.9083], ["O", "2i", 0.2259, 0.8114, 0.926], ["O", "2i", 0.3963, 0.6191, 0.3075], ["O", "2i", 0.4075, 0.0053, 0.7201]], "relaxed_in": "r²SCAN", "starting_structure": "a calculated one from the Materials Project"}, "values": {"host_band_gap_eV": 2.91, "stable_charges": [1, 0], "further_charges_may_be_stable": true, "transition_levels": [{"charges": "+1/0", "above_valence_band_eV": 2.34, "below_conduction_band_eV": 0.56, "kind": "electron localised at the defect"}], "formation_energy_with_fermi_level_at_valence_band_top_eV": {"+1": -0.56, "0": 1.78}, "formation_energy_with_fermi_level_in_mid_gap_eV": 0.9, "growth_for_these_energies": {"favours_the_defect": "most", "chemical_potentials_from_elements_at_0_K_eV": {"Sr": -7.54, "Ag": 0.0}, "in_equilibrium_with": ["elemental Ag", "solid AgAsO₃ from the Materials Project", "solid SrAs₂O₆ from the Materials Project"]}, "unpaired_electrons": {"+1": 0, "0": 1}, "capture_of_a_carrier": {"charge_before": 0, "captures": "hole", "zero_phonon_line_eV": 2.34, "relaxation_energy_eV": 0.6, "mean_phonon_energy_meV": 76, "huang_rhys_factor": 8.0, "classical_barrier_to_nonradiative_capture_eV": 1.25, "emission_peak_if_radiative_eV": 1.74, "emission_width_at_300_K_eV": 0.53}}, "ground_state": {"method": "r²SCAN", "program": "our DFT code", "energy_above_hull_meV_per_atom": 1, "magnetic_order": "none"}, "notes_on_the_results": {"notes": ["Aligned by the mean electrostatic potential, HSE06's valence-band top lies 0.77 eV below r²SCAN's, and its conduction-band bottom 0.49 eV above r²SCAN's, whose gap is 1.65 eV with the supercell's settings. Unless it is said below, a deep level stays put while those edges move, so its depth changes by that edge's shift.", "At the level (+1/0) the electron is localised on a single V (one with 6 O neighbours). Its energy is taken from the orbital that it fills, in the distorted cell with that orbital empty, since r²SCAN would spread it out, and moves with the conduction-band bottom from r²SCAN to HSE06. It isn't known whether the defect can turn negative, since no starting structure put a second electron into the first one's distortion.", "At a charge of +1, it has 7 O at 2.44 to 2.84 Å, where Ag had 5 O at 2.22 to 2.73 Å, and lies 0.4 Å off the site. At a charge of 0 the defect has the localised electron. 75% of its orbital is on one V, with 6% on one O nearby. The V's 6 bonds to O, of 1.63 to 2.33 Å, change by between −0.02 and +0.10 Å.", "At a charge of 0 the defect can capture a hole from the valence-band top, which frees 2.34 eV. The atoms then move, by 2.6 amu^½ Å in mass-weighted distance, and give 0.60 eV to phonons, so the emission peaks at 1.74 eV. Of that relaxation, 0.22 eV is the correction for the cell's size, mostly for the ions' polarisation beyond it. The motion and its forces are only those within the cell. By the forces that set off that motion, the phonons' mean energy is 76 meV, and so the Huang–Rhys factor is 8.0. That makes the band 0.50 eV wide at half its height in the cold, and 0.53 eV at 300 K. The two states' parabolas cross 1.2 eV up, which is the classical barrier to capture without light. Any error in HSE06's gap passes into these energies. Stiff modes rule the phonons' mean energy, so the Huang–Rhys factor is a lower bound. The hole is taken from its band's edge, though by this method it first traps itself in this crystal, by 0.36 eV, which would lower the zero-phonon line by as much. In our tests in GaN, this method's emission peaks were 0.15 to 0.9 eV too low.", "At a charge of −1 the extra electrons spread widely from each of the search's usual starting structures that settled in PBEsol, whose conduction band lies too low. So four distorted starting structures were relaxed again at a k-point where that band lies 0.15 eV higher. None gave a settled structure with those electrons localised in the gap. A DX centre isn't ruled out.", "By this method an electron also traps itself in the perfect crystal, by 0.31 eV, so no more than the rest of its depth binds it to the defect.", "O₂ is taken as no richer than at 1000 K and 1 bar, and all else is at 0 K. With the Fermi level less than 0.56 eV above the valence-band top its energy is below zero, so it would form until it had pushed the Fermi level back.", "The remaining notes are on the crystal's structure and ground state.", "The crystal's relaxation moved far from the starting structure."], "on_the_method": {"known_error": "Twenty donors' levels were 0.15 eV from measured ones on average, but the seven deeper than 0.1 eV were 0.4 off and the worst 1.4; formation energies were 0.5 eV off for Schottky and Frenkel pairs, nearly all in halides, and a like calculation of neutral oxygen vacancies was 0.8 eV off."}}, "run_times": {"this_property": ["Our DFT code, r²SCAN single point (20 atoms, 36 k-points): 11 s on 4 vCPUs (AMD EPYC).", "Our DFT code, HSE06 single point with band energies (20 atoms, 36 k-points, bands at 8 k-points): 3.4 min on 16 vCPUs (AMD EPYC).", "Our DFT code, r²SCAN single point with band energies (20 atoms, 72 k-points, bands at 4 k-points): 10 s on 16 vCPUs (AMD EPYC).", "Our DFT code, r²SCAN DFPT Γ-point phonons, permittivity and Born charges with their ground state (20 atoms, 72 k-points, further k-points of its own for the field's response): 2.2 min on 16 vCPUs (AMD EPYC).", "Our DFT code, r²SCAN DFPT Γ-point phonons with their ground state (20 atoms, 240 k-points): 4.2 min on 16 vCPUs (AMD EPYC).", "pydefect, finite-size charge corrections, 16 runs: 2 to 5 s each on 4 vCPUs (AMD EPYC), summing to 42 s.", "Its runs, timed or not, include those on the perfect crystal, and any on an element, but not those behind its hull of competing phases."]}}